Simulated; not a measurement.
{"property": "adsorption energy", "adsorbate": "thiophene", "adsorbate_name": "thiophene", "adsorbate_formula": "C4H4S", "surface": "a free monolayer of MoS₂", "series": ["Adsorption of aromatic rings on a free monolayer of MoS₂, changing the ring"], "definition": "The energy of the slab with one adsorbate, less those of the relaxed clean slab and the free adsorbate, so that a negative one means binding. It has no zero-point, thermal or spin–orbit term.", "method": "Plane-wave PAW DFT, with a dipole correction and Gaussian smearing of 0.01 eV, extrapolated to none. r²SCAN+rVV10 relaxed the slabs at a cutoff of 570 eV with a shifted 2×2 mesh. rev-vdW-DF2, RPBE-D3, HSE06-D3 and ωB97M-V are self-consistent single points on those structures, at 510 eV (570 for ωB97M-V). D3 is the dftd3 library's, with zero damping for RPBE and Becke–Johnson damping for HSE06. The free adsorbate is in a box, at Γ, relaxed from a conformer that the learned potential OrbMol chose. The DFT code's cutoffs are the middle of a smooth edge, and its single points have its search for lower electronic states. The slab's runs have no spin, and that with the adsorbate was tested for a magnetic state.", "slab": "The sheet has the bulk crystal's lattice, and one atom is held so that it can't drift. Its cell has 32 S and 16 Mo, and one adsorbate on one side, which is 0.72 per nm².", "search": "The learned potential PET-MAD with D3 and another learned potential proposed poses from 240 starts and 48 further moves. DFT took a few steps in 10 trials, and went on to relax 3. The search was for the whole molecule, and didn't look for its reactions, whose products may lie much lower. Starts were put in contact, so a barrier may lie between the gas and a structure here.", "known_errors": "Against 9 measured energies of hydrocarbons, N₂ and CO on graphite or graphene, r²SCAN+rVV10 passed our check. It missed them by 0.01 eV on average (3% of their mean), and changes between like cases by 0.02 eV (7%). The other methods' errors in the energies were 6% in rev-vdW-DF2 and 6% in RPBE-D3. None of those adsorbates had S, so this case counts as unchecked. In 76 adsorptions of molecules on silicon and, less often, its oxide and nitride, mostly weak ones, the mean differences from our values corrected to CCSD(T) were 8% (0.05 eV) for r²SCAN+rVV10, 10% for rev-vdW-DF2, 12% for ωB97M-V, 15% for RPBE-D3 and 17% for HSE06-D3. In 70 random cases, two searches that were at least as thorough as this one differed by over 0.05 eV in five (by up to 1.2 eV, or about 50%), and in a sixth only one of them found a minimum with the molecule whole. So a lower structure is missed in a few per cent or more. In 25 cases, 1.3 to 2 times the area moved the energy by 0.02 eV on average (1%), and 0.19 at most. In 27 cases on nine crystalline faces, a slab half as thick again moved it by 0.01 eV on average (1%) and 0.08 at most, but on rutile TiO₂(110) the thickness moved it by up to 0.3 eV (12%).", "adsorption_energy_eV": {"r²SCAN+rVV10": -0.46, "rev-vdW-DF2": -0.45, "RPBE-D3": -0.49, "HSE06-D3": -0.66, "ωB97M-V": -0.56}, "agreement": "The 5 functionals agree on the sign. They span 0.21 eV, or 46% of r²SCAN+rVV10's value.", "in_r²SCAN+rVV10": {"geometry": {"about": "A bond here is a distance within 0.4 Å of the sum of two covalent radii, or 0.3 Å with H.", "binding": "No atom of it is within bonding distance of the surface, and it has no ordinary hydrogen bond.", "pair_that_comes_nearest_to_a_bond_ang": {"adsorbate S to surface S": 3.5}, "height_of_its_lowest_C_over_the_outermost_S_ang": 3.1, "largest_move_in_the_slab_but_for_H_ang": {"S": 0.01}, "shortest_distance_to_its_periodic_images_ang": 8.36}, "parts_of_the_energy_eV": {"straining_the_slab": 0.0, "straining_the_adsorbate": 0.0, "joining_the_two_in_those_shapes": -0.46}, "rVV10's_term_within_the_whole_eV": -0.31, "bader_charges_e": {"net_on_the_adsorbate's_atoms": 0.05}, "dipole_of_the_free_adsorbate_debye": 0.51, "shift_of_the_vacuum_level_on_adsorption_eV": -0.14, "structure": {"about": "In Å, from the slab's nearest atom, with z along the outward normal.", "cell_ang": [[12.693, 0.0, 0.0], [-6.346, 10.992, 0.0], [0.0, 0.0, 24.0]], "adsorbate": ["C -3.08 -1.47 3.11", "C -1.88 -0.73 3.11", "C -2.09 0.62 3.20", "S -3.76 0.98 3.30", "C -4.19 -0.67 3.21", "H -3.14 -2.55 3.04", "H -0.89 -1.17 3.03", "H -1.36 1.41 3.22", "H -5.23 -0.96 3.23"], "nearest_atoms_of_the_slab": ["S 0.00 0.00 0.00", "S -1.59 -2.75 0.00", "S -3.17 0.00 -0.01", "S -4.76 -2.75 0.00", "S -1.59 2.74 0.00", "S -6.34 0.00 0.00", "S -4.76 2.74 0.00", "S 1.59 -2.75 0.00", "S -3.17 -5.50 0.00", "S 1.59 2.74 0.00"]}}, "orbital_levels_from_the_vacuum_eV": {"about": "A thin slab's edges differ from a thick crystal's, and may be those of either face. An empty level within 1.2 eV of the vacuum is left out.", "r²SCAN+rVV10": {"clean_slab_over_the_whole_zone": {"highest_filled": -6.16, "lowest_empty": -4.4}, "free_adsorbate": {"highest_filled": -6.04}, "clean_slab_on_the_mesh": {"highest_filled": -6.19, "lowest_empty": -4.34}, "with_the_adsorbate_on_the_mesh": {"highest_filled": -6.04, "lowest_empty": -4.2, "shares_of_those_on_the_adsorbate": [0.01, 0.0]}}, "HSE06": {"clean_slab_over_the_whole_zone": {"highest_filled": -6.38, "lowest_empty": -4.23}, "free_adsorbate": {"highest_filled": -6.53}, "clean_slab_on_the_mesh": {"highest_filled": -6.44, "lowest_empty": -4.16}, "with_the_adsorbate_on_the_mesh": {"highest_filled": -6.33, "lowest_empty": -4.06, "shares_of_those_on_the_adsorbate": [0.01, 0.0]}}}, "runs_below": "They are those on the slab with its adsorbate, and any that ran out of memory. The references' had like inputs, and are left out with their warnings. The first steps were stopped after six on purpose, which the DFT code can call a failure.", "run_times": ["relaxations with a learned potential, and not DFT (57 atoms): 21 s on one shared H100.", "search for poses with the learned potential PET-MAD-S 1.6.0 and D3 (57 atoms): 453 s on 16 vCPUs (AMD EPYC).", "r²SCAN+rVV10 first steps from several poses in the DFT code, 3 runs (57 atoms): 435 to 964 s each on 8 vCPUs (AMD EPYC, Intel Xeon).", "r²SCAN+rVV10 relaxation, 3 runs (57 atoms): 347 to 796 s each on 8 vCPUs (AMD EPYC, Intel Xeon).", "r²SCAN+rVV10 single point (57 atoms): 1,598 s on 8 vCPUs (Intel Xeon).", "rev-vdW-DF2 and RPBE single points (57 atoms): 57 s on 8 vCPUs (AMD EPYC).", "HSE06 single point (57 atoms): 602 s on 8 vCPUs (AMD EPYC).", "run in the DFT code that needed more memory: 2,366 s on 8 vCPUs (AMD EPYC).", "ωB97M-V single point (57 atoms): 1,389 s on 16 vCPUs (AMD EPYC)."]}